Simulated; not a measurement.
{"formula": "NbVCr", "space_group": "Imma", "property": "surface energy and work function", "of": {"face": "(1 1 0)", "terminations": ["Nb, with VCr at 0.88 Å beneath it as cut", "VCr, with Nb at 0.88 Å beneath it as cut"]}, "method": {"name": "r²SCAN on a slab", "program": "dft"}, "notes": ["The cut breaks 20.3 Nb–Cr (2.89 to 2.94 Å), 20.3 Nb–V (2.89 to 2.92 Å), 8.1 Nb–Nb (3.03 to 3.06 Å), 8.1 V–Cr (2.48 Å), 4.1 Cr–Cr (2.46 Å) and 4.1 V–V (2.52 Å) bonds per nm², for the two new faces together.", "The slab's two sides differ, so its energy and stress are their means, and any pair of numbers is in the order of the terminations.", "The slab is bare and stoichiometric. A learned potential (PET-OMat) chose its cut and starting positions, from which r²SCAN relaxed it, with its middle held.", "The remaining notes are on the crystal's structure and ground state.", "r²SCAN puts the magnetic metals Cr, Fe and Co too low in energy beside many of their compounds, so one that has been made can seem unstable, most of all where that element is among its competing phases."], "caution": "Some of these results are doubtful; see the notes after them.", "structure": {"cell": {"a": 4.914, "b": 5.039, "c": 6.996}, "sites": [["Nb", "4e", 0, 0.25, 0.6238], ["V", "4a", 0, 0, 0], ["Cr", "4c", 0.25, 0.25, 0.25]], "relaxed_in": "r²SCAN", "starting_structure": "a calculated one from the Materials Project", "slab": {"atoms": 18, "thickness_A": 10.6, "surface_cell": {"a": 4.96, "b": 4.96, "gamma": 89.7}}}, "values": {"mean_surface_energy_J_per_m2": null, "work_function_eV": null}, "ground_state": {"method": "r²SCAN", "program": "dft", "energy_above_hull_meV_per_atom": 23, "magnetic_order": "antiferromagnetic", "kind_of_order_is_decided_in_this_method": false}, "notes_on_the_results": {"notes": ["Those differ slightly, which adds to the error of any difference between the runs, and can by itself fail a check.", "The slab, or the cell that it's set against, may not have kept the crystal's state of spins and orbitals. So its figures are unreliable, and none is given as a value.", "The remaining notes are on the crystal's structure and ground state.", "The magnetic order is undecided, since the lowest states are too close to rank with confidence. DFT often gives a metal weak moments that the real one lacks, so this one's may not be real."], "on_the_method": {"known_error": "None applies, since it gives no value."}}, "run_times": {"this_property": ["The learned potential PET-OMat, first guess at the structure, which DFT may not use (6 atoms): 8 s on 4 vCPUs (Intel Xeon).", "The learned potential PET-OMat, screening and relaxations of candidate slabs, 4 runs (at most 96 atoms): from 31 s (1 face) to 2.8 min (12 faces) on 16 vCPUs, summing to 4.5 min.", "r²SCAN relaxation in a fixed cell, 2 runs (spin-polarised, cell with vacuum, 8 steps): 3.1 min (18 atoms, 64 k-points) and 4.5 min (36 atoms, 32 k-points) on 16 vCPUs (AMD EPYC).", "r²SCAN single point, 12 runs (spin-polarised): from 62 s (6 atoms, 2,057 k-points) to 4.1 min (6 atoms, 2,299 k-points) on 16 vCPUs, summing to 26 min.", "r²SCAN relaxation in a fixed cell, with its SCF unconverged (18 atoms, 64 k-points, spin-polarised, cell with vacuum, 1 step): 11 min on 16 vCPUs (AMD EPYC).", "r²SCAN relaxation in a fixed cell, 2 runs (18 atoms, 64 k-points, spin-polarised, cell with vacuum, 9 steps): 27 to 42 min each on 16 vCPUs (AMD EPYC).", "Together these used 32 vCPU-hours.", "These runs were for 4 cuts of its faces together."]}}